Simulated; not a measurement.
{"series": "β-Hydride elimination from OiPr in Zn(OiPr)Z, in the gas", "what_changes": "the ligand Z, which stays", "about": "These values are gathered from the members' own records, and the series may have further members that aren't given here. A pair of members is compared in the methods that have both. The methods disagree on it if two put it in opposite orders, each by more than any stated margin, and it's otherwise too close to tell if one is within that margin. Signs are counted likewise. A percentage is null where the mean size is within the margin. Agreement between methods doesn't show that they're right.", "quantities": [{"quantity": "the reaction's enthalpy at 298 K, in kJ/mol", "methods_and_checks": ["Single points, in Gaussian bases, on PBE0-D3(BJ) structures, with shared vibrational and spin–orbit terms. CCSD(T) is in a triple-zeta basis, with MP2's correction to quadruple zeta. A member may never have been made. The check that follows covers only the members that are marked as within it. On 16 measured enthalpies of reductive elimination (of H2, CH4, SiH4 or a halogen, mostly from groups 13 and 14), ωB97M-V is off by a mean of 11 kJ/mol (3.7%), and passes the marks that were set beforehand."], "members": [{"member": "ZnH(OiPr) (Z = H)", "ωB97M-V": 89.0, "PBE0-D3(BJ)": 96.1, "r²SCAN-D4": 96.5, "ωB97M(2)": 96.9, "CCSD(T)": 106.1}, {"member": "ZnMe(OiPr) (Z = Me)", "ωB97M-V": 86.7, "PBE0-D3(BJ)": 93.9, "r²SCAN-D4": 93.2, "ωB97M(2)": 94.3, "CCSD(T)": 101.9}, {"member": "ZnCl(OiPr) (Z = Cl)", "ωB97M-V": 64.1, "PBE0-D3(BJ)": 72.1, "r²SCAN-D4": 69.8, "ωB97M(2)": 72.5, "CCSD(T)": 82.5}, {"member": "Zn(OiPr)2 (Z = OiPr, isopropoxo)", "ωB97M-V": 65.7, "PBE0-D3(BJ)": 73.5, "r²SCAN-D4": 71.5, "ωB97M(2)": 72.6, "CCSD(T)": 81.3}], "agreement": {"margin": 4.0, "all methods": {"on_each_member's_sign": {"agree": 4, "disagree": 0}, "on_each_pair's_order": {"agree": 4, "disagree": 0, "too_close_to_tell": 2}}, "PBE0-D3(BJ) against ωB97M-V": {"on_each_member's_sign": {"agree": 4, "disagree": 0}, "on_each_pair's_order": {"agree": 4, "disagree": 0, "too_close_to_tell": 2}, "mean_difference": 7.52, "mean_absolute_difference_as_percent_of_the_mean_size": 9.9, "mean_absolute_difference_in_changes_between_members_as_percent_of_their_mean_size": 3.4}, "r²SCAN-D4 against ωB97M-V": {"on_each_member's_sign": {"agree": 4, "disagree": 0}, "on_each_pair's_order": {"agree": 4, "disagree": 0, "too_close_to_tell": 2}, "mean_difference": 6.38, "mean_absolute_difference_as_percent_of_the_mean_size": 8.3, "mean_absolute_difference_in_changes_between_members_as_percent_of_their_mean_size": 6.4}, "ωB97M(2) against ωB97M-V": {"on_each_member's_sign": {"agree": 4, "disagree": 0}, "on_each_pair's_order": {"agree": 4, "disagree": 0, "too_close_to_tell": 2}, "mean_difference": 7.7, "mean_absolute_difference_as_percent_of_the_mean_size": 10.1, "mean_absolute_difference_in_changes_between_members_as_percent_of_their_mean_size": 5.0}, "CCSD(T) against ωB97M-V": {"on_each_member's_sign": {"agree": 4, "disagree": 0}, "on_each_pair's_order": {"agree": 4, "disagree": 0, "too_close_to_tell": 2}, "mean_difference": 16.6, "mean_absolute_difference_as_percent_of_the_mean_size": 21.7, "mean_absolute_difference_in_changes_between_members_as_percent_of_their_mean_size": 11.6}}}, {"quantity": "the saddle point's enthalpy over the separate reactants at 298 K, in kJ/mol", "methods_and_checks": ["Single points, in Gaussian bases, on PBE0-D3(BJ) structures, with shared vibrational and spin–orbit terms. CCSD(T) is in a triple-zeta basis, with MP2's correction to quadruple zeta. A member may never have been made. The check that follows covers only the members that are marked as within it. A check on 9 measured activation energies (of β-hydride elimination from alkyls of B, Al and Ga, and of the decay of SiH4, Si2H6 and GeH4) missed its marks, as only 5 gave a saddle in PBE0. With ωB97M-V added for such saddles, 9 of the same cases give one, and ωB97M-V is off by a mean of 10 kJ/mol (6.3%), and most on Si2H6, whose saddle lies under its products. Its changes between like molecules are 83% off, and too few are clear for a verdict."], "members": [{"member": "ZnH(OiPr) (Z = H)", "ωB97M-V": 129.5, "PBE0-D3(BJ)": 126.1, "r²SCAN-D4": 115.7, "ωB97M(2)": 133.5, "CCSD(T)": 131.0}, {"member": "ZnMe(OiPr) (Z = Me)", "ωB97M-V": 133.5, "PBE0-D3(BJ)": 129.9, "r²SCAN-D4": 119.6, "ωB97M(2)": 137.3, "CCSD(T)": 134.4}, {"member": "ZnCl(OiPr) (Z = Cl)", "ωB97M-V": 131.0, "PBE0-D3(BJ)": 128.5, "r²SCAN-D4": 120.3, "ωB97M(2)": 135.2, "CCSD(T)": 130.6}, {"member": "Zn(OiPr)2 (Z = OiPr, isopropoxo)", "ωB97M-V": 133.4, "PBE0-D3(BJ)": 131.2, "r²SCAN-D4": 122.4, "ωB97M(2)": 137.3, "CCSD(T)": 134.3}], "agreement": {"margin": 4.0, "all methods": {"on_each_member's_sign": {"agree": 4, "disagree": 0}, "on_each_pair's_order": {"agree": 0, "disagree": 0, "too_close_to_tell": 6}}, "PBE0-D3(BJ) against ωB97M-V": {"on_each_member's_sign": {"agree": 4, "disagree": 0}, "on_each_pair's_order": {"agree": 0, "disagree": 0, "too_close_to_tell": 6}, "mean_difference": -2.93, "mean_absolute_difference_as_percent_of_the_mean_size": 2.2, "mean_absolute_difference_in_changes_between_members_as_percent_of_their_mean_size": null}, "r²SCAN-D4 against ωB97M-V": {"on_each_member's_sign": {"agree": 4, "disagree": 0}, "on_each_pair's_order": {"agree": 0, "disagree": 0, "too_close_to_tell": 6}, "mean_difference": -12.4, "mean_absolute_difference_as_percent_of_the_mean_size": 9.4, "mean_absolute_difference_in_changes_between_members_as_percent_of_their_mean_size": null}, "ωB97M(2) against ωB97M-V": {"on_each_member's_sign": {"agree": 4, "disagree": 0}, "on_each_pair's_order": {"agree": 0, "disagree": 0, "too_close_to_tell": 6}, "mean_difference": 3.98, "mean_absolute_difference_as_percent_of_the_mean_size": 3.0, "mean_absolute_difference_in_changes_between_members_as_percent_of_their_mean_size": null}, "CCSD(T) against ωB97M-V": {"on_each_member's_sign": {"agree": 4, "disagree": 0}, "on_each_pair's_order": {"agree": 0, "disagree": 0, "too_close_to_tell": 6}, "mean_difference": 0.725, "mean_absolute_difference_as_percent_of_the_mean_size": 0.7, "mean_absolute_difference_in_changes_between_members_as_percent_of_their_mean_size": null}}}]}